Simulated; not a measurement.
{"formula": "HfCrCo", "space_group": "Amm2", "property": "a calculation that gave no result", "of": {"calculation": "magnetocrystalline anisotropy", "settings": {"functional": "r2SCAN", "self-consistent": false}}, "method": {"name": "magnetocrystalline anisotropy, for the crystal as relaxed in r²SCAN", "program": "dft"}, "notes": ["The remaining notes are on the crystal's structure and ground state.", "r²SCAN puts the magnetic metals Cr, Fe and Co too low in energy beside many of their compounds, so one that has been made can seem unstable, most of all where that element is among its competing phases.", "r²SCAN can give a metal moments that are too large, or that the real one lacks, and can choose the wrong order."], "caution": "The crystal's structure or ground state is in some doubt; see the notes after the results.", "structure": {"cell": {"a": 8.187, "b": 4.885, "c": 8.748}, "sites": [["Hf", "4c", 0.1912, 0, 0], ["Hf", "4c", 0.3165, 0, 0.3309], ["Cr", "2a", 0, 0, 0.4956], ["Cr", "2b", 0.5, 0, 0.829], ["Cr", "4d", 0, 0.244, 0.2482], ["Co", "4c", 0.2511, 0, 0.6633], ["Co", "4e", 0.5, 0.2464, 0.0806]], "relaxed_in": "r²SCAN", "starting_structure": "a calculated one, made by putting other elements into a structure from the Materials Project or the Crystallography Open Database and relaxing it with the learned potential PET-OMat"}, "ground_state": {"method": "r²SCAN", "program": "dft", "energy_above_hull_meV_per_atom": 197, "magnetic_order": "ferrimagnetic"}, "notes_on_the_results": {"notes": ["The anisotropy is not settled, since the spins' response to spin–orbit coupling comes out unstable. An unstable response may be the method's fault, or the calculated collinear order may be no minimum.", "The remaining notes are on the crystal's structure and ground state.", "In its magnetic order, a distortion strains the crystal by up to 1.2% and shifts atoms by up to 0.03 Å, which is averaged out in the structure that is given."]}, "run_times": {"this_calculation": ["r²SCAN single point with force-theorem magnetic anisotropy, stopped by an error, 3 runs (12 atoms, 256 k-points, spin-polarised): 2.6 to 11 min each on 16 vCPUs (AMD EPYC), summing to 17 min."]}}